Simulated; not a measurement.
{"formula": "Cu2Cd3Br8", "space_group": "C2/m", "property": "relaxed structure and formation energy", "method": {"name": "r²SCAN+rVV10", "program": "dft", "known_error": "On layered crystals in our tests, it missed measured formation enthalpies by 0.08 eV per atom and volumes by 1.9% on average. Its competing phases and elements may have used any of our builds. Put on one zero, their energies agreed within 0.13 meV per atom in nine of ten, but about one magnetic run in fifty ended in another state."}, "notes": ["A learned potential took the relaxation's first steps, and DFT finished it. No distortion of lower symmetry was looked for, except any that an order of spins or orbitals brings, so the crystal may be unstable against one.", "The hull is built from a list of measured and predicted phases of these elements, in the same method. Most of those were relaxed by a learned potential and then loosely by DFT, which in a few left the potential's cell as it was.", "In our tests the cohesive energies of 22 transition metals missed by 0.4 eV per atom on average, and a compound carries its elements' errors in proportion.", "A label such as Cd1 counts that element's sites, in the structure's order.", "The formation energy is relative to fcc Cu, hcp Cd and solid Br₂.", "Our list of phases has no other structure of this formula, so none was compared.", "r²SCAN binds monovalent Cu in halides too weakly against divalent Cu and the metal, by 0.3 to 0.5 eV for each Cu atom in our tests against measurement. So it makes the real CuCl, CuBr and CuI unstable, and halides with less Cu too stable.", "r²SCAN+rVV10 puts Cu's and Ag's filled d levels too high, so such a compound's gap is typically 1 to 2 eV too narrow, and can close."], "structure": {"cell": {"a": 13.456, "b": 7.965, "c": 6.894, "beta": 110.08}, "sites": [["Cu", "4i", 0.3963, 0, 0.9308], ["Cd", "2a", 0, 0, 0], ["Cd", "4h", 0, 0.2525, 0.5], ["Br", "4i", 0.1248, 0, 0.75], ["Br", "4i", 0.3728, 0, 0.2568], ["Br", "8j", 0.1258, 0.2439, 0.2551]], "relaxed_in": "r²SCAN+rVV10", "before_relaxation": {"source": "a calculated one from the Alexandria database", "space_group": "C2/m", "cell": {"a": 14.887, "b": 8.08, "c": 7.016, "beta": 108.51}, "sites": [["Cu", "4i", 0.4052, 0, 0.9386], ["Cd", "2a", 0, 0, 0], ["Cd", "4h", 0, 0.2533, 0.5], ["Br", "4i", 0.1108, 0, 0.7421], ["Br", "4i", 0.3834, 0, 0.2628], ["Br", "8j", 0.1153, 0.2466, 0.2473]]}}, "values": {"formation_energy_eV_per_atom": -0.816, "energy_above_hull_meV_per_atom": 18, "cohesive_energy_eV_per_atom": 2.67, "band_gap_eV": 1.73, "gap_is_direct": false, "least_direct_gap_eV": 1.76, "density_g_per_cm3": 5.28, "volume_Å3_per_atom": 26.69, "magnetic_order": "none", "dimensions_of_bonding": 2, "is_polar": false, "nearest_neighbours_Å": {"Cu–Br": 2.37, "Cd–Br": 2.77}, "neighbours": {"Cu": "3 Br at 2.37 Å and 1 Cu at 2.62 Å [CuBr₃, with angles of 119°]", "Cd1": "6 Br (4 at 2.77 and 2 at 2.79 Å) [CdBr₆ octahedron]", "Cd2": "6 Br (4 at 2.77 and 2 at 2.80 Å) [CdBr₆ octahedron]", "Br1": "3 Cd (1 at 2.79 and 2 at 2.80 Å)", "Br2": "1 Cu at 2.37 Å and 2 Cd at 2.77 Å", "Br3": "1 Cu at 2.37 Å and 2 Cd at 2.77 Å"}, "shortest_distances_of_other_pairs_Å": {"Cd–Cd": 3.94}, "lowest_mixture_of_other_formulas": [{"formula": "CdBr2", "space_group": "P6_3mc", "share_of_atoms": 0.692, "formation_energy_eV_per_atom": -1.048, "structure_is_from": "the Materials Project"}, {"formula": "Cu3Br4", "space_group": "P-43m", "share_of_atoms": 0.269, "formation_energy_eV_per_atom": -0.405, "structure_is_from": "OQMD"}, {"formula": "Cu", "share_of_atoms": 0.038}], "energy_above_that_mixture_meV_per_atom": 18}, "notes_on_the_results": {"notes": ["Through its 3 Br, Cu shares corners with 6 Cd. Through its 6 Br, each Cd shares edges with 4 Cd, and corners with 4 Cu.", "The strongest bonds, judged by their lengths, form layers, and the shortest contact between those is Cu–Br at 3.43 Å.", "No moments survive from a start with parallel spins.", "The band gap is indirect, from the zone-boundary point k = (1, 0, 0) to Γ. The least direct gap lies at Γ. Here k is in the reciprocal axes of the conventional cell."]}, "run_times": {"relaxation_and_ground_state": ["The learned potential PET-MAD, first guess at the structure, which DFT may not use (13 atoms): 12 s on 4 vCPUs (Intel Xeon).", "r²SCAN+rVV10 single point (13 atoms, 30 k-points, spin-polarised): 17 s on 4 vCPUs (AMD EPYC).", "r²SCAN+rVV10 relaxation, 2 runs (13 atoms): 12 s (30 k-points, 6 steps) and 26 s (126 k-points, 2 steps) on 16 vCPUs.", "r²SCAN+rVV10 single point with band energies (13 atoms, 30 k-points, bands at 81 k-points): 11 s on 16 vCPUs (AMD EPYC).", "r²SCAN+rVV10 single point with band energies (13 atoms, 30 k-points, bands at 20 k-points): 12 s on 4 vCPUs (AMD EPYC).", "Together these used 16 vCPU-minutes."]}}